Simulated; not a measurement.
{"formula": "TeS", "space_group": "P1", "property": "band gap under pressure", "method": {"name": "r²SCAN+rVV10, from cells of slightly less and more volume with the shape and atoms relaxed, at 0 K", "program": "dft", "known_error": "In our tests of r²SCAN on nine mostly stiff crystals without moments, the gap's dE/d ln V was on average 1.0 eV from the measured one and its dE/dP 7 meV per GPa, though a soft crystal's error per GPa can be many times that."}, "notes": ["Its molecules, chains or layers are only weakly bound to one another, so the modulus, and any slope per GPa, is rough.", "The slopes leave out spin–orbit coupling, which can change them.", "The remaining notes are on the crystal's structure and ground state.", "Without spin–orbit coupling, a narrow gap in r²SCAN+rVV10 of a compound of Sb, Te, Hg or Tl can be too wide as well as too narrow.", "With spin–orbit coupling a gap in r²SCAN+rVV10 is usually too narrow, so it needn't be nearer the real one than the gap without."], "caution": "Some of these results are doubtful; see the notes after them.", "values": {"gap_slope_with_pressure_meV_per_GPa": -95.1, "gap_slope_with_log_volume_eV": 1.56, "least_direct_gap_slope_with_log_volume_eV": 0.35, "hydrostatic_bulk_modulus_GPa": 16.4}, "structure": {"cell": {"a": 4.274, "b": 4.384, "c": 10.332, "alpha": 89.4, "beta": 89.12, "gamma": 62.41}, "sites": [["Te", "1a", 0, 0, 0], ["Te", "1a", 0.0013, 1.0016, 0.524], ["Te", "1a", 0.7335, 0.7283, 0.3352], ["S", "1a", 0.5356, 0.1928, 0.1678], ["S", "1a", 0.5262, 0.2045, 0.6948], ["S", "1a", 0.725, 0.8136, 0.8319]], "relaxed_in": "r²SCAN+rVV10", "starting_structure": "a guess, made by putting other elements into another crystal's structure, and relaxing or resizing it with learned potentials"}, "ground_state": {"method": "r²SCAN+rVV10", "program": "dft", "energy_above_hull_meV_per_atom": 38, "band_gap_eV": 1.01, "band_gap_with_spin_orbit_eV": 0.88, "magnetic_order": "none"}, "notes_on_the_results": {"notes": ["With 2% less and more volume (steps of 0.02 in ln V), and the shape and atoms relaxed, the pressure changes by +0.35 and −0.30 GPa, which is a bulk modulus of 16.4 GPa. Each 1% of volume changes a by 0.44%, b by 0.54% and c by −0.07%, and the angles too.", "The r²SCAN+rVV10 gap changes by −29 meV when squeezed and by +33 meV when stretched, so dE/d ln V is 1.56 eV and dE/dP is −95.1 meV per GPa.", "The least direct gap changes by −5 meV when squeezed and by +8 meV when stretched, so its dE/d ln V is 0.35 eV and its dE/dP is −21.3 meV per GPa.", "A slope of under 1 eV in the volume is within the method's error, so even its sign is unsure."]}, "run_times": {"this_property": ["r²SCAN+rVV10 relaxation in a fixed cell, 9 runs (6 atoms, 252 k-points): from 9 s (1 step) to 34 s (6 steps) on 16 vCPUs (AMD EPYC), summing to 3.5 min.", "r²SCAN+rVV10 single point with band energies, 3 runs (6 atoms, 50 k-points, bands at 103 k-points): 20 to 23 s each on 4 vCPUs (AMD EPYC), summing to 66 s.", "Together these used 61 vCPU-minutes."]}}